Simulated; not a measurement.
{"formula": "Pb3Fe2F12", "space_group": "P-1", "property": "electronic permittivity and Born charges", "method": {"name": "HSE06 perturbation theory, with the ions held, on the structure from r²SCAN+U (U = 2.5 eV on Fe), in its magnetic order", "program": "dft", "known_error": "In our tests of HSE06 on 15 magnetic insulators, beside four in which it gave no value or didn't finish, the electronic permittivity was typically 6% from the measured one, and no crystal's mean error was much over 10%, except in two compounds of Eu, whose values were 20 and 51% too high."}, "notes": ["The indices and the reflectance, at normal incidence, hold well below the gap and above the vibrations, and the polarisability is by Clausius and Mossotti's relation. A single permittivity is a mean over directions, and the single index and the reflectance follow from the mean electronic permittivity. The principal indices are listed lowest first, and the birefringence is their spread.", "Tensors have x along a and y in the plane of a and b, and a Born tensor is that of the atom at its site's listed position, with a row for each direction of the field. An element's sites are numbered in the structure's order.", "The structure's stability wasn't tested in HSE06.", "The values leave out spin–orbit coupling.", "The remaining notes are on the crystal's structure and ground state.", "In our tests on five chlorides and bromides, the gap in r²SCAN with a U was up to 1.5 eV too narrow. We have tested no fluoride, whose gap may be several eV too narrow.", "r²SCAN+U can choose the wrong magnetic order, or give one to a crystal that really has none."], "structure": {"cell": {"a": 7.387, "b": 7.597, "c": 9.84, "alpha": 110.18, "beta": 107.99, "gamma": 95.76}, "sites": [["Pb", "2i", 0.0897, 0.2381, 0.4715], ["Pb", "2i", 0.2695, 0.2181, 0.8831], ["Pb", "2i", 0.3112, 0.6796, 0.2997], ["Fe", "2i", 0.1672, 0.7331, 0.9319], ["Fe", "2i", 0.4953, 0.7935, 0.7085], ["F", "2i", 0.0157, 0.7076, 0.0518], ["F", "2i", 0.0126, 0.8901, 0.358], ["F", "2i", 0.0191, 0.5092, 0.7481], ["F", "2i", 0.0564, 0.8996, 0.8414], ["F", "2i", 0.3024, 0.9363, 0.6574], ["F", "2i", 0.3213, 0.5773, 0.5257], ["F", "2i", 0.3233, 0.3508, 0.2232], ["F", "2i", 0.3246, 0.5817, 0.028], ["F", "2i", 0.3436, 0.9618, 0.1192], ["F", "2i", 0.3574, 0.3264, 0.7055], ["F", "2i", 0.3784, 0.144, 0.42], ["F", "2i", 0.379, 0.7563, 0.8522]], "relaxed_in": "r²SCAN+U (U = 2.5 eV on Fe)", "starting_structure": "a calculated one from the Materials Project"}, "values": {"electronic_permittivity": 2.97, "refractive_index": 1.72, "principal_refractive_indices": [1.708, 1.727, 1.738], "birefringence": 0.031, "reflectance_below_the_gap": 0.071, "electronic_polarisability_Å3_per_formula_unit": 22.7, "electronic_permittivity_tensor": [[2.96, 0.03, -0.01], [0.03, 2.94, -0.01], [-0.01, -0.01, 3.02]], "born_charges_e": [{"site": "Pb1", "mean": 3.17, "tensor": [[3.12, 0.35, 0.32], [0.34, 3.02, -0.09], [0.21, 0.13, 3.37]]}, {"site": "Pb2", "mean": 3.21, "tensor": [[3.19, 0.12, -0.24], [0.24, 3.09, 0.29], [-0.22, 0.17, 3.34]]}, {"site": "Pb3", "mean": 3.2, "tensor": [[3.51, -0.08, -0.11], [0.1, 2.97, -0.12], [0.05, -0.14, 3.12]]}, {"site": "Fe1", "mean": 3.71, "tensor": [[3.48, 0.36, 0.11], [0.03, 3.8, -0.14], [0.01, -0.3, 3.85]]}, {"site": "Fe2", "mean": 3.71, "tensor": [[3.65, -0.09, -0.11], [-0.25, 3.62, -0.05], [-0.14, 0.02, 3.86]]}, {"site": "F1", "mean": -1.4, "tensor": [[-2.12, -0.11, 0.43], [-0.06, -0.82, 0.27], [0.47, 0.25, -1.25]]}, {"site": "F2", "mean": -1.56, "tensor": [[-1.23, -0.13, -0.12], [-0.07, -1.8, 0], [-0.09, -0.06, -1.66]]}, {"site": "F3", "mean": -1.39, "tensor": [[-1.32, -0.41, -0.26], [-0.3, -1.33, -0.52], [-0.23, -0.46, -1.53]]}, {"site": "F4", "mean": -1.36, "tensor": [[-0.81, -0.04, -0.2], [-0.04, -1.87, 0.32], [-0.2, 0.39, -1.39]]}, {"site": "F5", "mean": -1.39, "tensor": [[-1.68, 0.44, -0.03], [0.51, -1.28, -0.22], [-0.09, -0.17, -1.21]]}, {"site": "F6", "mean": -1.38, "tensor": [[-0.94, -0.35, -0.09], [-0.37, -1.49, -0.16], [-0.17, -0.1, -1.71]]}, {"site": "F7", "mean": -1.38, "tensor": [[-1.16, 0.71, -0.04], [0.67, -1.95, 0.04], [0.01, -0.01, -1.04]]}, {"site": "F8", "mean": -1.5, "tensor": [[-1.16, 0.21, 0.02], [0.27, -1.75, 0.05], [0.06, -0.02, -1.57]]}, {"site": "F9", "mean": -1.37, "tensor": [[-0.9, -0.26, -0.35], [-0.22, -1.43, -0.65], [-0.33, -0.65, -1.79]]}, {"site": "F10", "mean": -1.52, "tensor": [[-1.92, -0.19, -0.12], [-0.31, -0.92, 0.53], [-0.22, 0.46, -1.72]]}, {"site": "F11", "mean": -1.42, "tensor": [[-1.94, -0.17, 0.36], [-0.19, -0.97, 0.1], [0.36, 0.12, -1.35]]}, {"site": "F12", "mean": -1.33, "tensor": [[-1.76, -0.35, 0.44], [-0.34, -0.91, 0.35], [0.5, 0.37, -1.31]]}]}, "ground_state": {"method": "r²SCAN+U", "program": "dft", "energy_above_hull_meV_per_atom": 0, "magnetic_order": "ferrimagnetic"}, "notes_on_the_results": {"notes": ["The remaining notes are on the crystal's structure and ground state.", "Its opposed Fe moments are equal, as in an antiferromagnet, and it counts as ferrimagnetic only because no symmetry relates their sites."]}, "run_times": {"this_property": ["HSE06 single point (34 atoms, 8 k-points, spin-polarised): 1.8 min on 16 vCPUs (Intel Xeon).", "HSE06 DFPT permittivity and Born charges with their ground state (34 atoms, 8 k-points, further k-points of its own for the field's response, spin-polarised): 11 min on 32 vCPUs (Intel Xeon).", "Together these used 6.4 vCPU-hours."]}}